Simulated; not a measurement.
{"formula": "ScCoNiIn", "space_group": "F-43m", "property": "magnetic moments under pressure", "method": {"name": "r²SCAN, from cells of slightly less and more volume with the shape and atoms relaxed, at 0 K", "program": "dft", "known_error": "In our tests of r²SCAN on three strongly magnetic metals, the net moment's fall with pressure was within 12% of the measured one in two of them, but three times too small in YFe₂, and in 29 crystals whose d ln m/d ln V was 1 or more, another meta-GGA found no magnetic order in half, and typically differed by a factor of two in the rest."}, "notes": ["The remaining notes are on the crystal's structure and ground state.", "r²SCAN puts the magnetic metals Cr, Fe and Co too low in energy beside many of their compounds, so one that has been made can seem unstable, most of all where that element is among its competing phases.", "r²SCAN can give a metal moments that are too large, or that the real one lacks, and can choose the wrong order."], "caution": "The crystal's structure or ground state is in some doubt; see the notes after the results.", "structure": {"cell": {"a": 6.25}, "sites": [["Sc", "4a", 0, 0, 0], ["Co", "4c", 0.25, 0.25, 0.25], ["Ni", "4d", 0.75, 0.75, 0.75], ["In", "4b", 0.5, 0.5, 0.5]], "relaxed_in": "r²SCAN", "starting_structure": "a calculated one from the Open Quantum Materials Database"}, "values": {"log_moment_slope_with_log_volume": 0.96, "hydrostatic_bulk_modulus_GPa": 122}, "ground_state": {"method": "r²SCAN", "program": "dft", "energy_above_hull_meV_per_atom": 23, "magnetic_order": "antiferromagnetic"}, "notes_on_the_results": {"notes": ["With 2% less and more volume (steps of 0.02 in ln V), and the shape and atoms relaxed, in the same magnetic order, the pressure changes by +2.55 and −2.33 GPa, which is a bulk modulus of 122 GPa.", "The integral of the spin density's size, which is 0.53 μB per atom, changes by −1.94% when squeezed and by +1.89% when stretched, so d ln m/d ln V is 0.96.", "The remaining notes are on the crystal's structure and ground state.", "In its magnetic order, a distortion strains the crystal by up to 0.2%, which is averaged out in the structure that is given."]}, "run_times": {"this_property": ["r²SCAN relaxation in a fixed cell, 5 runs (8 atoms, 720 k-points, spin-polarised, 1 step): 22 to 37 s each on 16 vCPUs (Intel Xeon), summing to 2.4 min."]}}